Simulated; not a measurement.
{"material": "IrGa on AlN(000-1)", "family": "contacts to nitride semiconductors", "design": {"semiconductor": "AlN", "face": "(000-1)", "contact": "IrGa"}, "name": "IrGa on AlN(000-1)", "semiconductor": "AlN", "semiconductor_face": "(000-1)", "contact": "IrGa", "contact_structure": "relaxed from COD 1523837", "contact_space_group": "Pm-3m", "spin": "none, so any magnetic order is left out", "terminating_element": null, "segregated_element": null, "method": "Periodic cells of alternating semiconductor and contact, each with two interfaces and its own orientation of the contact, which takes the strain. The learned potential PET-MAD chose each cell's endings and arrangement. Our DFT code then relaxed all but the semiconductor's middle in r²SCAN (PAW, 480 eV). A barrier joins r²SCAN's Fermi level to the bulk's HSE06 band edges through the electrostatic potential in that middle, with spin–orbit coupling in the valence edge. It is the named face's, and the interface energy is the mean of that face's and the opposite one's. The interface energy is against the bulk semiconductor and the strained contact, whose strain energy is the learned potential's, at the chemical potentials given, which are in the middle of any range that is left free, and against the pure element for any added atoms. That with no reservoir has each cell at the potentials that favour it least, of those that the two crystals allow. A relaxation has settled once its forces are under 0.12 eV/Å and the next step promises under 0.03 eV, or once they are under 0.35 eV/Å and two steps have gained under 0.03 eV.", "check_against_measurements": {"summary": "This method failed its comparison with measurements on such contacts. Against published electron barriers of 13 contacts on GaN and AlN, it was 1.16 eV off (root mean square), though studies of n-type and p-type layers differ by more than that among themselves. Within one study, the difference between two contacts was 1.00 eV off, which is worse than the 0.42 eV of predicting none. AlGaN₂, BN, most compounds and interface energies are unchecked. That comparison came before the search was made to favour stoichiometric faces, and a rerun of most of its cases was still worse than predicting none. The calculated gaps of GaN and AlN are 3.15 and 5.61 eV, against a measured 3.43 (Liu et al., MRS Proceedings) and 6.02 (Physical Review B 82, 075208, 2010). So these values are this method's, and aren't known to be a real contact's.", "properties": {}}, "notes": ["with one cell, the barrier is that of the arrangement found, and another search could give a different one", "on this polar face the barrier is rough, as the potential's slope in the semiconductor's middle is followed in a straight line to the face", "every interface is clean and at 0 K; the search lets the outer 3 to 4 Å of each crystal mix, which for a reactive metal can take up most or all of the contact, as that may be only 11 Å thick", "the search is short and can miss the lowest arrangement, and the barriers have no image lowering or band bending", "the k-mesh is shifted to leave out the zone's centre, so states at a band's very edge aren't sampled; a negative barrier means that the Fermi level lies in the band, and its size is rough", "VASP supplied the band edges' small steps from the k-mesh to the true extrema, and the spin–orbit shift", "in choosing the cells, any more or less N than a stoichiometric face has was priced at whichever end of the semiconductor's range of chemical potentials favours it least", "the search could add or remove outer atoms, so the element that meets the contact needn't be the one that usually ends this face"], "electron_barrier_eV": 2.87, "hole_barrier_eV": 2.73, "hse06_band_gap_eV": 5.61, "interface_energy_J_per_m2": 1.65, "interface_energy_with_no_reservoir_J_per_m2": 2.01, "values_are": "means over the cells", "cells_without_a_result": 0, "barrier_standard_error_eV": 0.27, "barrier_standard_error_is": "from the 0.27 eV by which such a contact's cells usually scatter", "chemical_potentials_against_the_elements_eV": {"Al": -1.63, "N": -1.63, "Ir": -0.43, "Ga": -0.43}, "cells": [{"contact_face": "(111)", "contact_strains_percent": [-4.0, -4.0], "area_angstrom2": 58.5, "formula": "Al63Ga31Ir25N63", "electron_barrier_eV": 2.87, "hole_barrier_eV": 2.73, "interface_energy_J_per_m2": 1.65, "rough_electron_barrier_at_the_opposite_face_eV": 2.33, "k_mesh": [4, 4, 1], "largest_force_eV_per_angstrom": 0.039, "relaxation_settled": true, "thickest_mixed_layer_angstrom": 0.0, "contact_atoms": 56, "contact_atoms_over_3.6_angstrom_from_the_semiconductors": 40, "structure_from_the_learned_potential": {"lattice_angstrom": [[6.212, 5.38, 0.0], [-7.765, 2.69, 0.0], [6.229, 1.423, 37.247]], "species": ["Ga", "Ga", "Ga", "Ga", "Ir", "Ir", "Ir", "Ga", "Ga", "Ga", "Ga", "Ga", "Ga", "Ir", "Ir", "Ir", "Al", "Al", "Al", "Al", "Al", "Al", "Al", "N", "N", "N", "N", "N", "N", "N", "Al", "Al", "Al", "Al", "Al", "Al", "Al", "N", "N", "N", "N", "N", "N", "N", "Al", "Al", "Al", "Al", "Al", "Al", "Al", "N", "N", "N", "N", "N", "N", "N", "Al", "Al", "Al", "Al", "Al", "Al", "Al", "N", "N", "N", "N", "N", "N", "N", "Al", "Al", "Al", "Al", "Al", "Al", "Al", "N", "N", "N", "N", "N", "N", "N", "Al", "Al", "Al", "Al", "Al", "Al", "Al", "N", "N", "N", "N", "N", "N", "N", "Al", "Al", "Al", "Al", "Al", "Al", "Al", "N", "N", "N", "N", "N", "N", "N", "Al", "Al", "Al", "Al", "Al", "Al", "Al", "N", "N", "N", "N", "N", "N", "N", "Al", "Al", "Al", "Al", "Al", "Al", "Al", "N", "N", "N", "N", "N", "N", "N", "Ga", "Ga", "Ga", "Ga", "Ga", "Ga", "Ir", "Ir", "Ir", "Ir", "Ga", "Ga", "Ga", "Ir", "Ir", "Ir", "Ga", "Ga", "Ga", "Ga", "Ir", "Ir", "Ir", "Ir", "Ga", "Ga", "Ga", "Ga", "Ir", "Ir", "Ir", "Ir", "Ga", "Ga", "Ga", "Ga", "Ir", "Ir", "Ir", "Ir"], "cartesian_positions_angstrom": [[-0.735, 2.741, -15.481], [-1.523, 7.071, -15.437], [2.619, 5.669, -15.36], [-4.593, 4.313, -15.366], [1.576, 3.432, -14.78], [-2.216, 4.654, -14.703], [-5.307, 2.045, -14.673], [0.015, 5.164, -13.712], [-2.893, 2.645, -13.244], [-2.87, 6.292, -13.046], [0.392, 2.194, -13.02], [2.58, 4.389, -12.731], [-6.718, 2.496, -12.694], [-4.756, 4.501, -12.591], [-1.432, 0.664, -12.357], [1.487, 6.492, -12.083], [1.668, 2.626, -10.338], [-3.217, 5.314, -10.314], [-4.671, 2.86, -10.295], [-1.536, 2.569, -10.282], [0.01, 5.402, -10.274], [3.185, 5.427, -10.202], [6.114, 5.396, -10.184], [0.036, 3.561, -9.843], [-1.603, 6.231, -9.763], [1.576, 6.341, -9.736], [-3.038, 3.56, -9.67], [3.106, 3.63, -9.628], [-6.271, 3.576, -9.619], [-1.559, 0.904, -9.458], [0.014, 3.572, -7.814], [-1.574, 6.259, -7.786], [1.56, 6.301, -7.765], [-3.083, 3.584, -7.751], [3.099, 3.596, -7.727], [-6.224, 3.581, -7.724], [-1.552, 0.901, -7.607], [0.004, 5.374, -7.257], [-4.649, 2.697, -7.188], [1.544, 2.691, -7.184], [-3.111, 5.376, -7.182], [-1.527, 2.718, -7.155], [-1.545, 8.033, -7.15], [3.076, 5.386, -7.147], [-4.655, 2.691, -5.266], [-3.105, 5.378, -5.267], [-1.543, 2.707, -5.25], [0.0, 5.376, -5.293], [0.009, -0.017, -5.248], [1.549, 2.692, -5.268], [3.091, 5.379, -5.244], [-6.209, 3.588, -4.691], [3.105, 3.583, -4.689], [-3.107, 3.586, -4.687], [-1.548, 6.262, -4.69], [-1.552, 0.897, -4.698], [0.008, 3.596, -4.686], [1.54, 6.279, -4.691], [-6.212, 3.586, -2.781], [3.106, 3.586, -2.781], [-3.106, 3.586, -2.781], [-1.553, 6.276, -2.781], [-1.553, 0.897, -2.781], [0.0, 3.586, -2.781], [1.553, 6.276, -2.781], [-4.659, 2.69, -2.193], [-3.106, 5.38, -2.193], [-1.553, 2.69, -2.193], [0.0, 5.38, -2.193], [0.0, 0.0, -2.193], [1.553, 2.69, -2.193], [3.106, 5.38, -2.193], [-4.659, 2.69, -0.294], [-3.106, 5.38, -0.294], [-1.553, 2.69, -0.294], [0.0, 5.38, -0.294], [0.0, 0.0, -0.294], [1.553, 2.69, -0.294], [3.106, 5.38, -0.294], [-6.212, 3.586, 0.294], [3.106, 3.586, 0.294], [-3.106, 3.586, 0.294], [-1.553, 6.276, 0.294], [-1.553, 0.897, 0.294], [0.0, 3.586, 0.294], [1.553, 6.276, 0.294], [-6.212, 3.586, 2.193], [3.106, 3.586, 2.193], [-3.106, 3.586, 2.193], [-1.553, 6.276, 2.193], [-1.553, 0.897, 2.193], [0.0, 3.586, 2.193], [1.553, 6.276, 2.193], [-4.659, 2.69, 2.781], [-3.106, 5.38, 2.781], [-1.553, 2.69, 2.781], [0.0, 5.38, 2.781], [0.0, 0.0, 2.781], [1.553, 2.69, 2.781], [3.106, 5.38, 2.781], [-4.657, 2.692, 4.68], [-3.107, 5.38, 4.672], [-1.552, 2.691, 4.674], [-0.0, 5.378, 4.678], [0.0, 0.001, 4.678], [1.556, 2.69, 4.677], [3.108, 5.377, 4.676], [-6.212, 3.59, 5.278], [3.109, 3.583, 5.288], [-3.102, 3.591, 5.282], [-1.559, 6.273, 5.273], [-1.556, 0.899, 5.273], [0.0, 3.582, 5.279], [1.556, 6.274, 5.271], [1.56, 6.271, 7.158], [-1.556, 0.896, 7.161], [-1.567, 6.272, 7.162], [-6.215, 3.597, 7.17], [-0.002, 3.582, 7.17], [-3.099, 3.596, 7.174], [3.113, 3.582, 7.186], [-0.006, 5.382, 7.74], [-1.558, 8.065, 7.747], [-4.654, 2.692, 7.745], [3.114, 5.375, 7.78], [-1.556, 2.685, 7.79], [1.554, 2.704, 7.797], [-3.106, 5.374, 7.838], [-0.019, 5.4, 9.605], [-4.663, 2.687, 9.607], [-1.563, 8.048, 9.626], [3.14, 5.378, 9.672], [-1.557, 2.652, 9.68], [1.552, 2.722, 9.695], [-3.096, 5.379, 9.762], [-6.222, 3.594, 10.166], [1.562, 6.271, 10.179], [-0.025, 3.615, 10.253], [-1.525, 0.873, 10.282], [-1.532, 6.287, 10.277], [-3.124, 3.539, 10.311], [3.103, 3.608, 10.343], [-6.368, 3.381, 12.073], [-0.53, 4.04, 12.091], [1.306, 6.094, 12.093], [-3.376, 3.246, 12.238], [-1.226, 0.588, 12.287], [3.144, 3.747, 12.335], [-1.125, 6.439, 12.468], [-4.99, 4.416, 13.724], [3.017, 5.925, 13.734], [-1.551, 2.681, 13.795], [-2.711, 5.263, 14.124], [-5.974, 2.057, 14.406], [0.859, 3.195, 14.455], [-0.625, 5.209, 15.372], [3.253, 3.894, 15.477], [-3.719, 2.584, 15.481], [-2.2, 7.148, 16.156], [1.723, 5.718, 16.157], [-5.37, 4.324, 16.262], [-1.378, 2.909, 16.296], [0.89, 3.468, 17.189], [-2.985, 4.798, 17.245], [-2.193, 0.736, 17.218], [-6.146, 2.093, 17.146], [3.24, 3.897, 18.094], [-0.671, 5.242, 18.072], [0.114, 1.21, 18.022], [-3.767, 2.544, 18.07], [-1.428, 2.993, 19.002], [-5.342, 4.345, 18.974], [1.665, 5.69, 18.971], [-2.195, 7.043, 19.008], [0.901, 3.433, 19.934], [-2.989, 4.793, 19.95], [-2.216, 0.764, 19.902], [-6.088, 2.11, 19.883], [-3.769, 2.566, 20.77], [0.107, 1.214, 20.79], [-0.64, 5.223, 20.745], [3.221, 3.895, 20.782]]}, "structure_relaxed_in_r2scan": {"lattice_angstrom": [[6.212, 5.38, 0.0], [-7.765, 2.69, 0.0], [6.247, 1.415, 37.226]], "species": ["Ga", "Ga", "Ga", "Ga", "Ir", "Ir", "Ir", "Ga", "Ga", "Ga", "Ga", "Ga", "Ga", "Ir", "Ir", "Ir", "Al", "Al", "Al", "Al", "Al", "Al", "Al", "N", "N", "N", "N", "N", "N", "N", "Al", "Al", "Al", "Al", "Al", "Al", "Al", "N", "N", "N", "N", "N", "N", "N", "Al", "Al", "Al", "Al", "Al", "Al", "Al", "N", "N", "N", "N", "N", "N", "N", "Al", "Al", "Al", "Al", "Al", "Al", "Al", "N", "N", "N", "N", "N", "N", "N", "Al", "Al", "Al", "Al", "Al", "Al", "Al", "N", "N", "N", "N", "N", "N", "N", "Al", "Al", "Al", "Al", "Al", "Al", "Al", "N", "N", "N", "N", "N", "N", "N", "Al", "Al", "Al", "Al", "Al", "Al", "Al", "N", "N", "N", "N", "N", "N", "N", "Al", "Al", "Al", "Al", "Al", "Al", "Al", "N", "N", "N", "N", "N", "N", "N", "Al", "Al", "Al", "Al", "Al", "Al", "Al", "N", "N", "N", "N", "N", "N", "N", "Ga", "Ga", "Ga", "Ga", "Ga", "Ga", "Ir", "Ir", "Ir", "Ir", "Ga", "Ga", "Ga", "Ir", "Ir", "Ir", "Ga", "Ga", "Ga", "Ga", "Ir", "Ir", "Ir", "Ir", "Ga", "Ga", "Ga", "Ga", "Ir", "Ir", "Ir", "Ir", "Ga", "Ga", "Ga", "Ga", "Ir", "Ir", "Ir", "Ir"], "cartesian_positions_angstrom": [[-0.735, 2.725, -15.436], [-1.538, 7.087, -15.425], [2.604, 5.658, -15.391], [-4.585, 4.324, -15.401], [1.589, 3.423, -14.757], [-2.208, 4.668, -14.692], [-5.284, 2.057, -14.67], [0.035, 5.162, -13.716], [-2.932, 2.636, -13.298], [-2.839, 6.259, -12.993], [0.428, 2.243, -12.957], [2.609, 4.401, -12.74], [-6.699, 2.504, -12.723], [-4.724, 4.52, -12.588], [-1.391, 0.652, -12.405], [1.495, 6.481, -12.068], [1.667, 2.63, -10.346], [-3.22, 5.312, -10.338], [-4.673, 2.858, -10.33], [-1.526, 2.574, -10.293], [0.019, 5.41, -10.294], [3.166, 5.421, -10.204], [6.116, 5.391, -10.214], [0.037, 3.57, -9.819], [-1.602, 6.23, -9.762], [1.574, 6.343, -9.694], [-3.041, 3.558, -9.672], [3.106, 3.628, -9.62], [-6.272, 3.575, -9.624], [-1.565, 0.9, -9.473], [0.014, 3.576, -7.833], [-1.574, 6.257, -7.809], [1.557, 6.303, -7.771], [-3.084, 3.579, -7.77], [3.1, 3.596, -7.737], [-6.226, 3.58, -7.745], [-1.555, 0.898, -7.635], [0.001, 5.376, -7.236], [-4.651, 2.701, -7.174], [1.543, 2.69, -7.178], [-3.11, 5.374, -7.178], [-1.527, 2.714, -7.153], [-1.548, 8.033, -7.15], [3.078, 5.386, -7.136], [-4.656, 2.694, -5.271], [-3.105, 5.377, -5.274], [-1.543, 2.706, -5.259], [-0.002, 5.376, -5.299], [0.007, -0.017, -5.257], [1.547, 2.692, -5.274], [3.091, 5.379, -5.248], [-6.212, 3.588, -4.684], [3.105, 3.582, -4.683], [-3.105, 3.586, -4.68], [-1.55, 6.264, -4.683], [-1.552, 0.898, -4.689], [0.007, 3.596, -4.68], [1.539, 6.28, -4.684], [-6.212, 3.586, -2.781], [3.106, 3.586, -2.781], [-3.106, 3.586, -2.781], [-1.553, 6.276, -2.781], [-1.553, 0.897, -2.781], [0.0, 3.586, -2.781], [1.553, 6.276, -2.781], [-4.659, 2.69, -2.193], [-3.106, 5.38, -2.193], [-1.553, 2.69, -2.193], [0.0, 5.38, -2.193], [0.0, 0.0, -2.193], [1.553, 2.69, -2.193], [3.106, 5.38, -2.193], [-4.659, 2.69, -0.294], [-3.106, 5.38, -0.294], [-1.553, 2.69, -0.294], [0.0, 5.38, -0.294], [0.0, 0.0, -0.294], [1.553, 2.69, -0.294], [3.106, 5.38, -0.294], [-6.212, 3.586, 0.294], [3.106, 3.586, 0.294], [-3.106, 3.586, 0.294], [-1.553, 6.276, 0.294], [-1.553, 0.897, 0.294], [0.0, 3.586, 0.294], [1.553, 6.276, 0.294], [-6.212, 3.586, 2.193], [3.106, 3.586, 2.193], [-3.106, 3.586, 2.193], [-1.553, 6.276, 2.193], [-1.553, 0.897, 2.193], [0.0, 3.586, 2.193], [1.553, 6.276, 2.193], [-4.659, 2.69, 2.781], [-3.106, 5.38, 2.781], [-1.553, 2.69, 2.781], [0.0, 5.38, 2.781], [0.0, 0.0, 2.781], [1.553, 2.69, 2.781], [3.106, 5.38, 2.781], [-4.659, 2.692, 4.686], [-3.109, 5.38, 4.677], [-1.554, 2.691, 4.68], [-0.003, 5.378, 4.686], [-0.002, 0.002, 4.685], [1.553, 2.69, 4.682], [3.105, 5.377, 4.684], [-6.213, 3.59, 5.269], [3.107, 3.583, 5.278], [-3.104, 3.592, 5.272], [-1.562, 6.274, 5.264], [-1.557, 0.9, 5.265], [-0.001, 3.581, 5.268], [1.554, 6.276, 5.264], [1.557, 6.273, 7.165], [-1.557, 0.897, 7.165], [-1.572, 6.272, 7.165], [-6.217, 3.598, 7.173], [-0.005, 3.581, 7.171], [-3.101, 3.597, 7.175], [3.11, 3.581, 7.186], [-0.011, 5.38, 7.714], [-1.557, 8.066, 7.728], [-4.656, 2.697, 7.73], [3.112, 5.375, 7.755], [-1.56, 2.687, 7.772], [1.551, 2.704, 7.78], [-3.11, 5.374, 7.816], [-0.025, 5.394, 9.594], [-4.667, 2.696, 9.611], [-1.565, 8.052, 9.626], [3.134, 5.379, 9.663], [-1.559, 2.653, 9.682], [1.552, 2.722, 9.698], [-3.104, 5.378, 9.765], [-6.226, 3.598, 10.155], [1.552, 6.273, 10.122], [-0.026, 3.613, 10.228], [-1.531, 0.875, 10.241], [-1.532, 6.288, 10.233], [-3.124, 3.542, 10.3], [3.103, 3.608, 10.315], [-6.402, 3.428, 12.082], [-0.486, 4.037, 12.096], [1.299, 6.086, 12.039], [-3.357, 3.266, 12.254], [-1.248, 0.578, 12.251], [3.148, 3.798, 12.332], [-1.13, 6.459, 12.412], [-4.984, 4.439, 13.704], [2.987, 5.982, 13.66], [-1.514, 2.671, 13.78], [-2.713, 5.346, 14.071], [-5.916, 2.027, 14.359], [0.89, 3.202, 14.46], [-0.619, 5.187, 15.333], [3.293, 3.864, 15.535], [-3.69, 2.568, 15.488], [-2.166, 7.146, 16.114], [1.75, 5.686, 16.054], [-5.358, 4.314, 16.226], [-1.368, 2.919, 16.297], [0.893, 3.474, 17.173], [-2.953, 4.787, 17.229], [-2.183, 0.718, 17.224], [-6.114, 2.065, 17.092], [3.252, 3.879, 18.096], [-0.655, 5.242, 18.053], [0.136, 1.194, 17.95], [-3.75, 2.537, 18.047], [-1.408, 2.97, 18.982], [-5.337, 4.325, 18.915], [1.68, 5.69, 18.947], [-2.175, 7.05, 18.999], [0.92, 3.42, 19.904], [-2.968, 4.785, 19.919], [-2.184, 0.757, 19.9], [-6.095, 2.113, 19.871], [-3.768, 2.561, 20.702], [0.123, 1.226, 20.809], [-0.621, 5.213, 20.702], [3.245, 3.882, 20.742]]}}], "notes_on_the_results": {"notes": ["the search could add or remove atoms at the chemical potentials given, as if from a reservoir, and the interface energy includes what that gained; had the two crystals been their only source, with pure elements left over, the same cells would give 2.01 J/m², or less if those elements reacted in turn"]}, "run_times": ["structure search with the learned potential PET-MAD (182 atoms): 705 s on 16 vCPUs (Intel Xeon).", "r²SCAN relaxation in our DFT code (182 atoms): 291 s on 16 vCPUs (Intel Xeon).", "r²SCAN single point in our DFT code (182 atoms): 919 s on 16 vCPUs (AMD EPYC)."]}